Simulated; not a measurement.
{"formula": "Nb4O5", "space_group": "P4_2/nmc", "property": "magnetic ground state among collinear orders", "method": {"name": "r²SCAN", "program": "dft", "known_error": "On insulators without a U in our tests, it told rightly whether a magnet has a net moment or is an antiferromagnet in 124 of 135, missed measured ordered moments by 0.4 μB on average, and gave an order to 9 of 22 that really have none."}, "notes": ["The moments are spins alone, and a site's is that within a sphere whose radius is about 0.4 of its atom's shortest bond."], "caution": "Some of these results are doubtful; see the notes after them.", "structure": {"origin_choice": 2, "cell": {"a": 6.657, "c": 4.818}, "sites": [["Nb", "8g", 0.25, 0.046, 0.0456], ["O", "2a", 0.75, 0.25, 0.75], ["O", "8f", 0.5365, 0.4635, 0.25]], "relaxed_in": "r²SCAN", "starting_structure": "a measured one from the Crystallography Open Database"}, "values": {"magnetic_order": "antiferromagnetic", "kind_of_order_is_decided_in_this_method": true, "net_moment_μB_per_formula_unit": 0.0, "site_moments_μB": {"Nb": [0.17, -0.17]}, "list_of_orders": [{"order": "the ground state's order (spins opposed in all of the Nb–Nb pairs at 3.08 Å, half at 3.41 Å, all at 3.94 Å and half at 3.97 Å)", "energy_meV_per_magnetic_atom": -13.3}, {"order": "spins opposed in all of the Nb–Nb pairs at 3.08 Å, half at 3.41 Å, none at 3.94 Å and none at 3.97 Å", "energy_meV_per_magnetic_atom": -12.2}, {"order": "spins opposed in all of the Nb–Nb pairs at 3.08 Å, half at 3.41 Å, none at 3.94 Å and all at 3.97 Å", "energy_meV_per_magnetic_atom": -9.0}, {"order": "spins opposed in all of the Nb–Nb pairs at 3.08 Å and none at 3.94 Å (0.2 μB on only half of the Nb)", "energy_meV_per_magnetic_atom": -5.5}, {"order": "no moments", "energy_meV_per_magnetic_atom": 0}]}, "ground_state": {"method": "r²SCAN", "program": "dft", "energy_above_hull_meV_per_atom": 14}, "notes_on_the_results": {"notes": ["By their coarse meshes of k-points, the list's energies can be several meV off.", "Spins are parallel out to 2.72 Å, and opposed in all of the Nb–Nb pairs at 3.08 Å and in half at 3.41 Å. The pairs that O bridges at over 140° are Nb–O–Nb at 3.98 Å (146°), half opposed.", "This is the lowest state found from 34 collinear starts. The list's distances and energies, per Nb, are from rougher runs with fewer k-points, on the structure relaxed from parallel spins. With the two compared states relaxed and with the full k-points, this state lies 13.5 meV per Nb below the state without moments. In the list, the states at −5.5 and 0 are metals.", "In r²SCAN, a gap as narrow as this crystal's is often half the real one, or less."]}}